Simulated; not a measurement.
{"material": "amorphous Ba₃₇Hf₃₄Ta₂₉ oxide", "family": "optical oxide films and glasses", "design": {"base": "Hf", "second": "Ba", "second_percent": 37, "third": "Ta", "third_percent": 29, "fourth": null, "fourth_percent": 0}, "nominal_atomic_percent": {"Ba": 13.33, "Hf": 12.25, "O": 63.96, "Ta": 10.45}, "method": "The learned potential PET-MAD-S 1.6 cooled 6 melts of about 97 atoms (starting temperature 4500 K) at 99 K/ps, with its pressure corrected to DFT's, to 45% of their starting temperature, and then to 300 K in a few ps. r²SCAN+rVV10 then relaxed each glass's atoms and volume at 0 K. Springs kept the hot anions from pairing. So fast a quench leaves more disorder than a real glass has, and the composition may really crystallise or unmix. VASP then calculated the cells in r²SCAN+rVV10 at one k-point, without spin. A cell counts as relaxed if no force is over 0.15 eV/Å. A learned potential proposes how the ions follow a strain or a field, and directions in which it slides are pinned. That can leave one cell's modulus a fifth too high. The moduli are Voigt's averages, an upper bound. Neighbours are counted within 1.32 times the cation's usual distance to its three nearest anions, and their means are over the cations. The mean bond length averages each kind of bond's median. The formation energy is from the elements' crystals and molecules, whose runs had their own cutoff and k-meshes, with no correction. The electrons' responses are plain r²SCAN's. The spectrum is of independent electrons on a finer mesh, with the empty bands raised by HSE06's shift. Tauc's line is fitted where α is 30,000 to 200,000 per cm, and no gap is given where it ends well below the cells' lowest transitions. The index is at 633 nm, from ε∞ in a finite field, with that spectrum's dispersion.", "check_against_measurements": {"summary": "Against measurements on dense films and bulk glasses of oxides and oxynitrides, this method's mean error, and its root-mean-square error in a change, were: density 1% low and 5% (45 cases); Young's modulus 18% low and 21% (29 cases); index 1% high and 3% (34 cases); dielectric constant κ 3% low and 37% (76 cases); Tauc gap 13% low and 23% (31 cases, and 1 with no value). Over amorphous materials of all sorts, they were 1% high and 2% for 50 bond lengths, and 1% high and 13% for 53 coordination numbers. No formation energy or thermal conductivity was compared.", "properties": {"density": {"bar": "met", "least_change_taken_as_resolved": "12%"}, "Young's modulus": {"bar": "missed, with an error in a change of 21% (23% among films), against a bar of 11% and 64% for predicting no change", "least_change_taken_as_resolved": "26%"}, "refractive index": {"bar": "missed, with an error in a change of 4.1% among films, against a bar of 3.5% and 19% for predicting no change", "least_change_taken_as_resolved": "7%"}, "dielectric constant κ": {"bar": "missed, with an error in a change of 37% (45% among films), against a bar of 15% and 90% for predicting no change", "least_change_taken_as_resolved": "57%"}, "Tauc gap": {"bar": "missed, with an error in a change of 23%, against a bar of 9% and 39% for predicting no change", "least_change_taken_as_resolved": "26%"}, "mean bond length": {"bar": "missed, with an error in a change of 2.7% among films, against a bar of 2% and 22% for predicting no change", "least_change_taken_as_resolved": "4%"}, "mean coordination number": {"bar": "missed, with an error in a change of 13% (15% among films), against a bar of 10% and 69% for predicting no change", "least_change_taken_as_resolved": "17%"}}}, "density_g_per_cm3": {"mean": 7.185, "standard_error": 0.059, "cells": 6}, "youngs_modulus_gpa": {"mean": 71.059, "standard_error": 2.983, "cells": 4}, "refractive_index": {"mean": 1.924, "standard_error": 0.01, "cells": 4}, "static_dielectric_constant": {"mean": 15.548, "standard_error": 0.625, "cells": 4}, "tauc_gap_ev": {"mean": 5.289, "standard_error": 0.095, "cells": 4}, "mean_coordination": {"mean": 6.438, "standard_error": 0.036, "cells": 6}, "mean_bond_length_angstrom": {"mean": 2.361, "standard_error": 0.006, "cells": 6}, "formation_energy_ev_per_atom": {"mean": -3.413, "standard_error": 0.005, "cells": 6}, "reuss_lower_bound_on_youngs_modulus_gpa": 64.44, "neighbours": {"Ba": {"O": {"number": 7.641, "median_distance_angstrom": 2.783}}, "Hf": {"O": {"number": 5.972, "median_distance_angstrom": 2.085}}, "O": {"Ba": {"number": 1.602, "median_distance_angstrom": 2.783}, "Hf": {"number": 1.156, "median_distance_angstrom": 2.085}, "Ta": {"number": 0.876, "median_distance_angstrom": 1.951}}, "Ta": {"O": {"number": 5.433, "median_distance_angstrom": 1.951}}}, "spectrum": {"note": "Near and below the gap it includes the defect states that so fast a quench leaves.", "photon_energy_ev": [4.3, 4.8, 5.3, 5.8, 6.3, 6.8, 7.3, 7.8, 8.3], "epsilon_2": [0.0, 0.004, 0.06, 0.363, 1.33, 2.571, 3.705, 4.18, 4.446]}, "notes_on_the_results": {"remarks": ["Cell 2 gave no elastic constants. They came out unstable, which this method's noise can cause.", "Cell 3 gave no elastic constants. They came out unstable, which this method's noise can cause.", "HSE06's highest filled and lowest empty levels at Γ, which may be a defect's, lie 5.27, 5.20, 4.79, 5.19 eV apart in the cells. It puts the six levels on each side of the gap 1.05 eV further apart, on average, than r²SCAN does.", "Tauc's line is fitted to the cells' mean r²SCAN spectrum of independent electrons, raised by that much, where α is 30,000 to 200,000 cm⁻¹. α first reaches 10,000 cm⁻¹ at 5.40 eV and 100,000 cm⁻¹ at 6.10 eV.", "The cells' own indices are 1.899, 1.935, 1.945, 1.915, and those cells' mean density is 7.146 g/cm³."]}, "run_times": ["melt and quench on the learned potential PET-MAD-S 1.6 (with VASP's single points, to correct its pressure), 6 runs (97 atoms): 7,384 to 16,436 s each on 4 vCPUs (AMD EPYC).", "r²SCAN+rVV10 relaxation in VASP, 6 runs (97 atoms): 435 to 2,856 s each on 16 vCPUs (AMD EPYC, Intel Xeon).", "r²SCAN response to a field in VASP, 4 runs (97 atoms): 1,178 to 4,801 s each on 16 vCPUs (AMD EPYC, Intel Xeon).", "r²SCAN+rVV10 force constants in VASP, 4 runs (97 atoms): 535 to 1,069 s each on 16 vCPUs (AMD EPYC, Intel Xeon).", "r²SCAN+rVV10 elastic constants in VASP, 4 runs (97 atoms): 1,500 to 1,986 s each on 16 vCPUs (AMD EPYC).", "HSE06 levels in VASP, 4 runs (97 atoms): 283 to 485 s each on 16 vCPUs (AMD EPYC, Intel Xeon).", "r²SCAN optical spectrum in VASP, 4 runs (97 atoms): 636 to 1,578 s each on 16 vCPUs (AMD EPYC, Intel Xeon).", "r²SCAN+rVV10 elastic constants in VASP, with no result, 2 runs: 1,707 to 1,745 s each on 16 vCPUs (AMD EPYC)."]}